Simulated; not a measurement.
{"formula": "MgRh6As4", "space_group": "P-6m2", "property": "electron–phonon coupling and superconductivity", "method": {"name": "Harmonic phonons and their coupling to the electrons by linear response in r²SCAN, without spin–orbit coupling, and then the isotropic Eliashberg equations, with an assumed μ* of 0.13, the conventional value (arXiv:cond-mat/9604124), which we take at the phonons' root mean square energy", "program": "dft", "known_error": "In our tests on 39 superconductors it gave 0.3 to 5.5 times the measured transition temperature, and typically 1.3 times, on 20 its λ was typically 1.5 times the value inferred from experiment, and a few metals that hardly superconduct, or don't, got transitions of up to 12 K."}, "notes": ["The mesh of phonons stands for a supercell 15 Å wide. The electrons' smearing of 0.4 eV, with which the phonons were calculated, can hide a weak charge-density wave. For the sums over the Fermi surface, the phonons and their coupling were interpolated onto a much denser mesh.", "Our own script gets the gap at 0 K, which is Δ and not 2Δ, from the isotropic transition by Mitrović's fit, the coherence length from that gap, and the penetration depth from λ and the plasma energy, as means over directions for a crystal without defects."], "caution": "Some of these results are doubtful; see the notes after them.", "values": {"electron_phonon_coupling_lambda": 0.46, "lambda_by_the_element_that_moves": {"Mg": 0.04, "Rh": 0.3, "As": 0.12}, "three_lowest_branches_share_of_lambda_percent": 21, "most_strongly_coupled_share_of_the_zone_that_gives_half_of_lambda_percent": 44, "superconducting_temperature_K": 0.7, "superconducting_temperature_at_other_mu_star_K": {"0.10": 1.3, "0.16": 0.31}, "superconducting_temperature_anisotropic_K": 0.7, "superconducting_temperature_by_mcmillans_formula_K": 0.8, "superconducting_temperature_by_allen_and_dynes_formula_K": 0.82, "superconducting_gap_meV": 0.11, "london_penetration_depth_nm": 88, "coherence_length_nm": 440, "sommerfeld_coefficient_with_phonon_enhancement_mJ_per_K2_per_mol_of_formula_units": 15, "states_of_both_spins_at_fermi_level_per_eV_per_atom": 0.4, "plasma_energy_eV": 2.7, "root_mean_square_fermi_speed_1e6_m_per_s": 0.33, "coupling_weighted_logarithmic_mean_phonon_energy_meV": 15, "coupling_weighted_root_mean_square_phonon_energy_meV": 17, "lambda_times_mean_square_phonon_energy_meV2": 140, "phonon_energy_below_which_half_of_lambda_lies_meV": 15, "highest_phonon_energy_meV": 36}, "structure": {"cell": {"a": 7.288, "c": 3.626}, "sites": [["Mg", "1a", 0, 0, 0], ["Rh", "3j", 0.5346, 0.4654, 0], ["Rh", "3k", 0.1937, 0.8063, 0.5], ["As", "1c", "1/3", "2/3", 0], ["As", "3k", 0.8134, 0.1866, 0.5]], "relaxed_in": "r²SCAN", "starting_structure": "a measured one from the Crystallography Open Database"}, "ground_state": {"method": "r²SCAN", "program": "dft", "energy_above_hull_meV_per_atom": 24, "magnetic_order": "none"}, "notes_on_the_results": {"notes": ["The density of states is averaged over much less than 0.1 eV, and a mean over that range differs from it.", "The anisotropic transition temperature is from equations that let the gap vary over the Fermi surface, and follow the density of states away from the Fermi level. At a quarter of that temperature, the middle 90% of the states at the Fermi level have gaps of 0.086 to 0.133 meV, a spread of 46% of their mean. With a transition under 1 K, that spread is unsure, and isn't among the values.", "With an eighth of the points on the mesh for the Fermi surface, λ comes out within 1%, and the transition within 0.1 K. The full mesh's density of states is within 3% of the converged one. The phonons' own mesh wasn't refined."]}, "run_times": {"this_property": ["r²SCAN single point, 2 runs (11 atoms): 11 s (112 k-points) and 37 s (686 k-points) on 4 vCPUs (Intel Xeon).", "r²SCAN relaxation (11 atoms, 250 k-points, 3 steps): 29 s on 4 vCPUs (Intel Xeon).", "r²SCAN DFPT electron–phonon coupling with its ground state, Boltzmann resistivity and Eliashberg equations (11 atoms, 128 k-points, 16-point q-mesh, 3,456-point fine k- and q-mesh): 19 min on 60 vCPUs (Intel Xeon).", "Together these used 19 vCPU-hours."]}}